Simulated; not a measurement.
{"formula": "In2TeS2", "space_group": "I4_1md", "property": "lattice thermal conductivity", "of": {"temperature_K": 300}, "method": {"name": "the phonons' Boltzmann equation with three-phonon, four-phonon and isotope scattering, and wave-like tunnelling between branches, on forces from r²SCAN+rVV10", "program": "The DFT code, phono3py 4.13 and FourPhonon 1.3, with our own scripts for the force constants", "known_error": "In our test of r²SCAN near 300 K on 44 crystals that are bonded in three dimensions, it lay typically 13% above single crystals' measured values and 50% above polycrystals', and one in ten was off by a factor of 2."}, "notes": ["The crystal is taken as perfectly ordered, and any mixing of its elements on one kind of site, as in a solid solution, would usually lower the conductivity, and greatly if their masses differ widely.", "The conductivity is a mean over directions, for the perfect lattice as it is at 0 K, whether or not that survives to this temperature.", "The force constants were fitted to the forces in 128 randomly displaced supercells, with Born charges found by perturbation theory with r²SCAN.", "The strongest bonds set the cubic forces' share, which says little of a loosely held atom.", "The carriers' medians are weighted by the heat that each mode carries, and that of the free path needn't be the product of the other two. These medians follow whichever modes still carry the heat, so more scattering can raise them.", "Branches are counted from the lowest at each wavevector.", "The phonons' mesh has 810 wavevectors, and a listed mode's share of the heat is that of all its equivalent wavevectors together. The modes nearest Γ also stand for the longer waves that the mesh misses, so their shares, and those of the lowest frequencies, depend on the mesh. The four-phonon rates are sampled at random, so the lifetime and share of a mode that is scattered mostly that way can be far off.", "Tunnelling between branches is in the conductivity, and is left out of the shares of the heat and of the medians.", "The grains' walls are taken to scatter every phonon. The values by axis within one grain have the bulk crystal's tunnelling.", "Wavevectors q are in the reciprocal axes of the conventional cell.", "The values leave out spin–orbit coupling.", "The remaining notes are on the crystal's structure and ground state.", "The gap in r²SCAN+rVV10 is typically 20 to 30% too narrow, by our tests."], "values": {"conductivity_W_per_m_K": 1.8, "conductivity_by_axis_W_per_m_K": {"a": 1.7, "b": 1.7, "c": 1.8}, "isotopically_pure_conductivity_W_per_m_K": 1.8, "conductivity_in_100_nm_grains_W_per_m_K": 1.1, "conductivity_by_axis_within_one_100_nm_grain_W_per_m_K": {"a": 1.1, "b": 1.1, "c": 1.0}, "frequency_below_which_heat_is_carried_in_100_nm_grains_cm-1": {"50%": 33, "90%": 129}, "percent_of_heat_by_the_lowest_three_branches_in_100_nm_grains": 53, "lattice_thermal_diffusivity_mm2_per_s": 1.4, "isochoric_heat_capacity_MJ_per_m3_K": 1.24, "heat_carriers": {"median_free_path_nm": 49, "median_speed_km_per_s": 1.4, "median_lifetime_ps": 32, "percent_of_heat_capacity_that_carries_half_the_heat": 0.72}, "frequency_below_which_heat_is_carried_cm-1": {"50%": 22, "90%": 114}, "percent_of_heat_by_frequency_cm-1": {"0 to 20": 45, "20 to 40": 26, "40 to 60": 12, "60 to 80": 2, "80 to 100": 1, "100 to 120": 5, "120 to 140": 6, "over 140": 3}, "percent_of_heat_by_branch": {"1": 16, "2": 35, "3": 18, "4": 1, "5": 5, "6": 4, "7 to 30": 21}, "modes_that_carry_the_most_heat": [{"branch": 2, "at": "q = (1/9, 0, 1/5)", "equivalent_wavevectors": 8, "frequency_cm-1": 14, "speed_km_per_s": 1.8, "lifetime_ps": 170, "percent_of_heat": 6.8}, {"branch": 2, "at": "q = (1/9, 0, 0)", "equivalent_wavevectors": 4, "frequency_cm-1": 9, "speed_km_per_s": 1.8, "lifetime_ps": 280, "percent_of_heat": 5.9}, {"branch": 3, "at": "q = (1/9, 0, 0)", "equivalent_wavevectors": 4, "frequency_cm-1": 14, "speed_km_per_s": 2.8, "lifetime_ps": 92, "percent_of_heat": 4.6}, {"branch": 2, "at": "q = (1/9, 1/9, 1/5)", "equivalent_wavevectors": 8, "frequency_cm-1": 16, "speed_km_per_s": 1.6, "lifetime_ps": 98, "percent_of_heat": 2.9}, {"branch": 3, "at": "q = (1/9, 0, 1/5)", "equivalent_wavevectors": 8, "frequency_cm-1": 21, "speed_km_per_s": 2.2, "lifetime_ps": 41, "percent_of_heat": 2.8}, {"branch": 3, "at": "q = (0, 0, 1/5)", "equivalent_wavevectors": 2, "frequency_cm-1": 18, "speed_km_per_s": 2.7, "lifetime_ps": 84, "percent_of_heat": 2.7}, {"branch": 2, "at": "q = (1/9, 1/9, 0)", "equivalent_wavevectors": 4, "frequency_cm-1": 13, "speed_km_per_s": 1.7, "lifetime_ps": 140, "percent_of_heat": 2.4}, {"branch": 2, "at": "q = (2/9, 1/9, 1/5)", "equivalent_wavevectors": 16, "frequency_cm-1": 19, "speed_km_per_s": 1.4, "lifetime_ps": 65, "percent_of_heat": 2.2}], "heat_capacity_weighted_anharmonic_linewidth_percent_of_frequency": 1.9, "cubic_forces_at_classical_thermal_displacements_percent_of_harmonic": 20, "four_phonon_percent_of_heat_carrying_phonons_scattering": 21, "tunnelling_percent_of_conductivity": 5}, "structure": {"cell": {"a": 7.53, "c": 10.926}, "sites": [["In", "8b", 0, 0.2286, 0], ["Te", "4a", 0, 0, 0.5843], ["S", "8b", 0, 0.2555, 0.2255]], "relaxed_in": "r²SCAN+rVV10", "starting_structure": "a calculated one, made by putting other elements into a structure from the Materials Project or the Crystallography Open Database and relaxing it with the learned potential PET-OMat"}, "ground_state": {"method": "r²SCAN+rVV10", "program": "dft", "energy_above_hull_meV_per_atom": 35, "magnetic_order": "none"}, "notes_on_the_results": {"notes": ["The conductivity would be 31% higher without four-phonon scattering, and unchanged in the relaxation-time approximation.", "Our own correction for the longest sound waves, which phono3py's mesh samples poorly, gives 14% of the conductivity.", "Tunnelling isn't calculated again for the mean values without four-phonon scattering, with one isotope of each element and in grains, but is held at 0.08 W/(m K).", "By the fitted force constants, the lowest optical mode at Γ is 30 cm⁻¹, moving the atoms mostly perpendicular to c, with 83% of its kinetic energy on In and 17% on S; and the lowest mode of the waves that double the cell, at q = (1/2, 0, 1/2), is 22 cm⁻¹, moving the atoms mostly perpendicular to c, with 54% of its kinetic energy on In, 32% on Te and 14% on S. Under 40 cm⁻¹ the fit can be off by tens of cm⁻¹, and can hide a weak instability.", "A separate calculation of its harmonic spectrum, by frozen waves, found no imaginary mode at its own wavevectors."]}, "run_times": {"this_property": ["Drawing of randomly displaced supercells: 1 s on 4 vCPUs (AMD EPYC).", "r²SCAN+rVV10 single point, 132 runs: from 6 s (30 atoms, 9 k-points) to 30 s (40 atoms, 9 k-points) on 16 vCPUs (AMD EPYC), summing to 28 min.", "r²SCAN DFPT permittivity and Born charges with their ground state (10 atoms, 75 k-points, further k-points of its own for the field's response): 21 s on 16 vCPUs (AMD EPYC).", "phono3py and FourPhonon, phonon Boltzmann transport with three-phonon scattering and randomly sampled four-phonon processes, after a fit of force constants to given forces (10 atoms, 810 three-phonon q-points): 2.1 min on 16 vCPUs (AMD EPYC).", "Together these used 8.2 vCPU-hours."]}}